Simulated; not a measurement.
{"formula": "Sc4PdAg2Ga", "space_group": "R-3m", "property": "optical response and colour of a metal", "method": {"name": "r²SCAN", "program": "dft", "known_error": "In our tests on 21 metals, its reflectance near 633 nm missed the measured one by 4 percentage points in the median, but by 19 to 28 in copper, TiN and AuAl₂, and in an earlier test by 38 in VN."}, "notes": ["The spectrum is that of independent particles, without local fields or spin–orbit coupling. The free electrons' damping isn't calculated, but taken as 0.1 eV. The transitions between bands are smeared by 0.1 eV, and their lifetimes, which would smooth peaks and dips, are left out.", "A reflectance is a flat surface's at normal incidence, and the colour is that of its mirror reflection in daylight. They and ε are means over polarisations. The film is free-standing and has that mean ε, and the sunlight is AM1.5G. The sphere is far smaller than the wavelength, and a value for a range is a mean over photon energy.", "r²SCAN puts the filled d bands of Ag too high, so any transitions from them begin too low, in a true metal by some tenths of an eV.", "The lowest plasmon is taken as the first energy at which ε₁ rises through zero with an ε₂ under 2, or under 5 if that zero is sharp. The strongest peak of energy loss can lie far higher. Over 8 eV ε₁ often grazes zero, so the plasmon can be many eV wide, and another zero could have counted. Its energy hasn't been tested against measurement."], "structure": {"cell": {"a": 4.763, "c": 23.342}, "sites": [["Sc", "6c", 0, 0, 0.1231], ["Sc", "6c", 0, 0, 0.3733], ["Pd", "3a", 0, 0, 0], ["Ag", "6c", 0, 0, 0.2479], ["Ga", "3b", 0, 0, 0.5]], "relaxed_in": "r²SCAN", "starting_structure": "a calculated one from the Alexandria database"}, "values": {"unscreened_plasma_energy_of_free_electrons_eV": 4.48, "least_unscreened_plasma_energy_over_polarisations_eV": 4.12, "polarisation_of_plasmon_and_onset": "across c", "lowest_plasmon_eV": 11.99, "interband_onset_eV": null, "reflectance_percent": {"450 nm": 40, "550 nm": 41, "633 nm": 43, "650 nm": 44}, "permittivity_at_633_nm": {"ε1": -0.32, "ε2": 10}, "interband_ε2": {"0.5 eV": 52, "0.75 eV": 27, "1 eV": 16, "1.25 eV": 13, "1.5 eV": 10, "2 eV": 10, "3 eV": 8.3, "5 eV": 8.3}, "plasmonic_quality_−ε1/ε2_at_633_nm": 0.03, "colour_CIELAB": {"L*": 70, "a*": 2, "b*": 2, "C*": 3}, "sunlight_absorbed_by_an_opaque_piece_percent": 45, "daylight_through_a_10_nm_film_percent": 41, "width_of_hyperbolic_range_eV": 0.0, "absorption_of_a_small_sphere_in_water_um2_per_um3": {"400 to 700 nm": 23, "700 to 1350 nm": 10}, "mean_interband_ε2_from_800_to_2500_nm": 20}, "ground_state": {"method": "r²SCAN", "program": "dft", "energy_above_hull_meV_per_atom": 14, "magnetic_order": "none"}, "notes_on_the_results": {"notes": ["The free electrons' plasma energy is 4.48 eV (4.6 across c and 4.1 along c). The plasmon is given for light polarised across c, where the crystal conducts best. That polarisation's ε₁ first rises through zero at 2.09 eV, but with an ε₂ of 10 that is too damped to count as a plasmon. The lowest zero that is sharp, or has little loss, is the plasmon at 11.99 eV.", "Up to 8 eV, the mean ε₂ of the transitions between bands has a local peak of 12 at 4.8 eV. For light polarised across c, the ε₂ of the transitions between bands is already over 1 at 0.3 eV, the lowest energy that is looked at, so no onset is given. A clear window, in which it stays under 1 just above the plasmon, is looked for only where the plasmon lies under 5 eV.", "Between 0.5 and 5 eV, a small sphere of it in water absorbs with its most prominent peak at 3.10 eV, where its cross-section for each volume is 31 μm² per μm³ and ε is 1.1 + 7.5i for the polarisation that absorbs most. By 5 eV that cross-section has risen further, to 58. The sphere's plasmon needs ε₁ near −3.5 and a small ε₂.", "From 2.00 eV to 2.08 eV, ε₁ is negative for one polarisation and positive for another. But to count as hyperbolic it has to be larger in size than ε₂ in both, and no such range is 0.05 eV wide. Within that stretch it comes nearest at 2.02 eV, where ε is −0.22 + 10i across c and 0.23 + 10i along c."]}, "run_times": {"this_property": ["r²SCAN single point with independent-particle optics (8 atoms, 500 k-points, 128 bands, k·p interpolation between the k-points): 86 s on 4 vCPUs (AMD EPYC)."]}}